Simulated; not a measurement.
{"formula": "BiPtSe", "space_group": "P2_13", "property": "Bader charges", "method": {"name": "r²SCAN, with Bader's analysis of the density", "program": "our DFT code", "known_error": "In our tests on over 100 crystals, our DFT code's and VASP's mean charges of an element differed by 0.01 e in the median, and by about 0.3 e at most, in perchlorates, where our DFT code's match a calculation with all the electrons."}, "notes": ["A Bader charge is not an oxidation state: in a salt it's usually smaller, and in an alloy it also counts how the atoms share the space.", "Our own script averages the atoms' charges, and gives any maximum of the density on a bond between two like atoms of a non-metal or metalloid to those atoms.", "Electrons between the atoms, as in an electride, count as an atom's unless the density has a maximum there.", "The values leave out spin–orbit coupling."], "structure": {"cell": {"a": 6.505}, "sites": [["Bi", "4a", 0.3716, 0.3716, 0.3716], ["Pt", "4a", 0.0104, 0.0104, 0.0104], ["Se", "4a", 0.6201, 0.6201, 0.6201]], "relaxed_in": "r²SCAN", "starting_structure": "a calculated one from the Materials Project"}, "values": {"mean_charges_e": {"Bi": 0.83, "Pt": -0.42, "Se": -0.41}, "mean_basin_volumes_Å3": {"Bi": 23.7, "Pt": 21.9, "Se": 23.2}}, "ground_state": {"method": "r²SCAN", "program": "our DFT code", "energy_above_hull_meV_per_atom": 0, "magnetic_order": "none"}, "run_times": {"this_property": ["Our DFT code, r²SCAN single point with Bader charges (12 atoms, 432 k-points): 36 s on 4 vCPUs (AMD EPYC)."]}}